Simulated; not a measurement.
{"formula": "BaCeAgSe3", "space_group": "Cmcm", "property": "orbital make-up of the electronic states", "method": {"name": "r²SCAN+rVV10, with Löwdin's projections of the states", "program": "our DFT code", "known_error": "In our tests on 61 crystals, our DFT code and VASP agreed within 0.05 eV on a centre and 1 point on a share nine times in ten, but another choice of orbitals often changes a share by 10 to 60% of itself, and typically moves a centre by 0.1 eV, or by 0.3 for an early metal's d and 0.7 for a metal's p."}, "notes": ["Our DFT code projects the states on free atoms' orbitals, made orthogonal by Löwdin's method, and our own script averages over energy, so counts and shares are approximate.", "A shell's centre is the mean energy of the middle 80% of its filled states, over all its element's atoms, and its marks are the means around their 10% and 90% points. Its count includes its share of the bonds, so a formally empty shell has one too.", "Energies are from the valence-band top, and states are counted down to −12 eV, or −17 for Ba 5p, Ce 5d and Se 4p. A shell may have gaps between its marks, so its centre is a mean and needn't be a level. Weight in a distant band can pull a mark far out, and the centre too.", "The shares of the highest filled and the lowest empty state are means over any states that are degenerate with them. Those within 0.3 eV can differ, since a flatter band nearby can outweigh that state.", "The rest of the states lies in shells that aren't named, such as most elements' outer s, or in no orbital, as between the atoms. Most metals' empty p shells aren't projected on, so their neighbours' counts and shares take in part of that weight.", "The empty d shell of Ba is projected on for the shares, and not for the counts.", "The d shells of Ba and Ce are wide enough to take in part of the neighbours' states, so their weight in the filled states can be too high.", "These states are calculated without spin–orbit coupling, which would split Ba 5p, Ce 4f and Se 4p.", "The remaining notes are on the crystal's structure and ground state.", "r²SCAN leaves the 4f electron of trivalent Ce at the Fermi level, which can make an insulator a metal. A partly filled 4f shell has several states in r²SCAN, and a calculation can end in one that is up to 0.1 eV per atom above the lowest.", "Beside the open 4f shell of trivalent Ce, Eu or Yb, the gap in r²SCAN+rVV10 usually opens at the 4f levels, and was 4 to 8 times too narrow in our tests on five oxides.", "r²SCAN+rVV10 can choose the wrong magnetic order, or give one to a crystal that really has none."], "caution": "The crystal's structure or ground state is in some doubt; see the notes after the results.", "structure": {"cell": {"a": 4.354, "b": 14.14, "c": 10.981}, "sites": [["Ag", "4c", 0, 0.4711, 0.25], ["Ba", "4c", 0, 0.7498, 0.25], ["Ce", "4a", 0, 0, 0], ["Se", "4c", 0, 0.0806, 0.25], ["Se", "8f", 0, 0.3601, 0.058]], "relaxed_in": "r²SCAN+rVV10", "starting_structure": "a calculated one from the Open Quantum Materials Database"}, "values": {"filled_shells": {"Ag 4d": {"electrons_per_atom": 9.8, "centre_eV": -4.8, "lower_mark_eV": -5.4, "upper_mark_eV": -2.6}, "Ba 5p": {"electrons_per_atom": 6.0, "centre_eV": -13.76, "lower_mark_eV": -14.3, "upper_mark_eV": -12.8}, "Ce 5d": {"electrons_per_atom": 1.8, "centre_eV": null, "lower_mark_eV": null, "upper_mark_eV": -2.0}, "Ce 4f": {"electrons_per_atom": 1.3, "centre_eV": -0.24, "lower_mark_eV": -2.0, "upper_mark_eV": 0.0}, "Se 4p": {"electrons_per_atom": 4.9, "centre_eV": -2.93, "lower_mark_eV": -5.0, "upper_mark_eV": -1.7}}, "shares_within_0.3_eV_of_the_valence_band_top_percent": {"Ce 4f": 99}, "shares_within_0.3_eV_of_the_conduction_band_bottom_percent": {"Ce 4f": 83, "Ce 5d": 8, "Ba 5d": 5, "Se 4p": 1, "the rest": 2}, "shares_of_the_highest_filled_state_percent": {"Ce 4f": 100}, "shares_of_the_lowest_empty_state_percent": {"Ce 5d": 51, "Ba 5d": 34, "Se 4p": 6, "Ag 4d": 3, "the rest": 6}, "other_spins_edge_below_the_valence_band_top_eV": 1.07, "other_spins_edge_above_the_conduction_band_bottom_eV": 0.12, "top_and_bottom_have_opposite_spins": false}, "ground_state": {"method": "r²SCAN+rVV10", "program": "our DFT code", "energy_above_hull_meV_per_atom": 0, "magnetic_order": "ferromagnetic", "kind_of_order_is_decided_in_this_method": false}, "notes_on_the_results": {"notes": ["Part of Ce 5d lies far down, among the s bands, which pull its lower mark down to −11.7 eV, and can pull its centre too, which comes out at −3.98 eV, so neither is given as a value.", "The highest energy at which Ba 5p holds most of the states is −13.54 eV, with no empty range between that and the next filled states.", "The remaining notes are on the crystal's structure and ground state.", "The magnetic order is undecided, since the lowest states are too close to rank with confidence.", "The gap depends on the order: in r²SCAN+rVV10 and on the same k-points, another state, with opposed spins and no net moment, has a gap that is 0.07 eV wider."]}, "run_times": {"this_property": ["Our DFT code, r²SCAN+rVV10 single point with density of states, 2 runs (12 atoms, 147 k-points, 845-point k-mesh for the density of states, spin-polarised): 2.7 to 3.1 min each on 16 vCPUs (Intel Xeon).", "Of these, the runs added for the analysis of the shells (methods run: r²SCAN+rVV10) used 49 vCPU-minutes.", "Of these, the runs added for the analysis of the band edges (methods run: r²SCAN+rVV10) used 44 vCPU-minutes.", "A calculation may also rest on runs that weren't added for it."]}}